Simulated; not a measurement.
{"conductor": "MoP (WC type)", "boundary": "Σ7 (21-30) twin boundary", "disorientation_deg": 38.2, "series": ["The resistance of grain boundaries in MoP (WC type): twins by 180° on planes through [0001]", "The resistance of grain boundaries in MoP (WC type): twins by 180° about the boundary's normal", "The resistance of the Σ7 (21-30) twin boundary in WC type conductors"], "method": "Landauer transmission at zero bias between two semi-infinite perfect crystals, from plane-wave PAW DFT in our DFT code, in r²SCAN, PBEsol and LAK (the meta-GGA of Lebeda, Aschebrock and Kümmel), all on one structure. The junction's potential comes from a slab of 92 atoms, with about 15 Å or more of each crystal, k-points that span 57 Å or more, Fermi–Dirac occupations at 300 K and no search for lower electronic states. Each crystal's potential comes from a bulk run of its own. The plane waves fade out smoothly around 450 eV in r²SCAN, 300 eV in PBEsol and 570 eV in LAK. The conductance per area, G, is averaged over the electrons' energies at 300 K, with the atoms at rest, and is summed over 485 inequivalent k-points in r²SCAN, which the program refined. With G₁ and G₂ the perfect crystals' ballistic conductances, the specific resistance is 1/G − (1/G₁ + 1/G₂)/2, a formula that takes the arriving electrons' directions to be randomised. 1 fΩ m² is 10⁻¹⁵ Ω m². In r²SCAN, PBEsol and LAK we left out the program's second self-consistent run, at 300 K and on refined k-points.", "structure_found_by": "The clean boundary is flat, ordered and at 0 K. 907 trials on interatomic potentials, ranked by the learned potential PET-MAD, proposed its forms, at the crystal's own composition. r²SCAN relaxed the best in a periodic bicrystal, whose boundaries are about 13 Å apart, and this is the lowest that ended soundly, or the simplest that ties with it. It was then set between two perfect crystals at r²SCAN's lattice, which were held at the offset of that bicrystal's grains, and r²SCAN relaxed the 19 Å between them again, in a slab with about 7 Å or more of each.", "tests": "On 15 ordered grain boundaries in 11 conductors, 25 Å of each crystal in the slab changed the resistance by at most 0.5%. Relaxing a region about 10 Å thicker around each of those boundaries changed its resistance by at most 2%. As a second code, SIESTA with TBtrans repeated 200 of our smaller ordered boundaries in PBEsol, on the same structures and by the same formula. Of those, 95 had a guest, and 183 were drawn at random. It gave no result on 2 more. Our DFT code's whole resistance differed from SIESTA's by a median 1.3%, and by at most 20%.", "lab_check": "We found no usable measurement of the resistance of a boundary or fault in such a compound. On elemental metals' clean boundaries this method missed its lab check, as in earlier studies, since real polycrystals resisted up to several times as much.", "results": {"r²SCAN": {"specific_resistance_fOhm_m2": 2.64, "conductance_per_fOhm_m2": 0.2322, "perfect_crystal's_ballistic_conductance_per_fOhm_m2": 0.601, "percent_of_channels_reflected": 61.4, "program's_estimate_of_the_k_sum's_error_in_the_conductance_percent": 0.7}, "PBEsol": {"specific_resistance_fOhm_m2": 2.52, "conductance_per_fOhm_m2": 0.242, "perfect_crystal's_ballistic_conductance_per_fOhm_m2": 0.62, "percent_of_channels_reflected": 61.0, "program's_estimate_of_the_k_sum's_error_in_the_conductance_percent": 0.6}, "LAK": {"specific_resistance_fOhm_m2": 2.79, "conductance_per_fOhm_m2": 0.222, "perfect_crystal's_ballistic_conductance_per_fOhm_m2": 0.585, "percent_of_channels_reflected": 62.0, "program's_estimate_of_the_k_sum's_error_in_the_conductance_percent": 0.7}}, "range_across_methods_as_percent_of_their_mean": 10.4, "resistivity_that_one_such_boundary_across_a_line_every_10_nm_would_add_uOhm_cm": {"r²SCAN": 26.4, "PBEsol": 25.2, "LAK": 27.9}, "copper_calculated_likewise": {"boundary": "Σ5 (210)[001] symmetric tilt boundary", "specific_resistance_fOhm_m2": {"r²SCAN": 0.142, "PBEsol": 0.14, "LAK": 0.146}, "this_boundary's_over_that": {"r²SCAN": 19, "PBEsol": 18, "LAK": 19}}, "the_boundary": {"about": "In r²SCAN, for the clean boundary in the periodic bicrystal. A bond joins unlike atoms within 3.07 Å. An atom is disturbed if its neighbours lie, as a root mean square, over a tenth of the shortest bond from their places in either grain.", "lattice_constants_A": [3.235, 3.235, 3.181], "energy_J_m2": 1.171, "excess_volume_A3_per_A2": 0.14, "repeat's_area_A2": 27.2, "the_boundary's_plane_is": "no mirror or glide plane", "disturbed_atoms_per_nm2": 44.1, "net_bonds_missing_per_nm2": 7.3, "shortest_distances_A": {"bicrystal": {"Mo–Mo": 3.0, "Mo–P": 2.33, "P–P": 2.7}, "bulk": {"Mo–Mo": 3.18, "Mo–P": 2.45, "P–P": 3.18}}}, "its_electrons": {"method": "r²SCAN", "percent_reflected_at_0.15_eV_below_the_Fermi_level_at_it_and_0.15_eV_above": [62, 61, 64], "least_and_most_Bader_charge_e": {"between_the_crystals": {"Mo": [0.65, 0.91], "P": [-0.93, -0.63]}, "in_the_lower_crystal": {"Mo": 0.81, "P": -0.81}}}, "structure": {"repeat_in_the_plane_A": [[3.1813, 0.0, 0.0], [0.0, 8.5596, 0.0]], "lower_crystal": {"fills_the_heights_below_A": 3.23, "vectors_A": [[3.1813, 0.0, 0.0], [0.0, 8.5596, 0.0], [0.0, -3.057, 1.059]], "atoms_A": [["Mo", 2.386, 3.904, 6.76], ["P", 3.977, 2.681, 8.172]]}, "atoms_between_A": [["Mo", 2.386, 4.514, 3.587], ["P", 0.795, 6.346, 3.931], ["Mo", 2.386, 1.451, 4.653], ["P", 0.795, 3.289, 4.992], ["Mo", 2.386, 6.954, 5.691], ["P", 0.795, 0.222, 6.06], ["Mo", 2.386, 3.906, 6.754], ["P", 0.795, 5.747, 7.121], ["Mo", 2.386, 0.834, 7.831], ["P", 0.795, 2.664, 8.138], ["Mo", 2.386, 6.364, 8.901], ["P", 0.795, 8.195, 9.276], ["Mo", 2.386, 3.327, 9.851], ["P", 0.795, 5.125, 10.283], ["Mo", 2.386, 0.278, 11.065], ["P", 0.795, 2.18, 11.329], ["Mo", 2.386, 5.671, 11.997], ["P", 0.795, 7.536, 12.423], ["Mo", 0.795, 3.52, 13.359], ["P", 2.386, 1.54, 13.411], ["Mo", 0.795, 6.431, 14.47], ["P", 2.386, 4.646, 14.711], ["Mo", 0.795, 1.024, 15.297], ["P", 2.386, 7.769, 15.707], ["Mo", 0.795, 4.014, 16.478], ["P", 2.386, 2.191, 16.761], ["Mo", 0.795, 7.12, 17.476], ["P", 2.386, 5.278, 17.847], ["Mo", 0.795, 1.588, 18.543], ["P", 2.386, 8.319, 18.91], ["Mo", 0.795, 4.664, 19.615], ["P", 2.386, 2.823, 19.95], ["Mo", 0.795, 7.713, 20.682], ["P", 2.386, 5.881, 21.026], ["Mo", 0.795, 2.213, 21.716], ["P", 2.386, 0.381, 22.082]], "upper_crystal": {"fills_the_heights_above_A": 22.432, "vectors_A": [[-3.1813, 0.0, 0.0], [0.0, -8.5596, 0.0], [0.0, 3.057, 1.059]], "atoms_A": [["Mo", 0.795, 4.656, 19.608], ["P", -0.795, 5.878, 21.02]]}}, "run_times": ["r²SCAN relaxation between two leads, in our DFT code (62 atoms): 11 s on one H100.", "r²SCAN transmission in our DFT code (92 atoms): 1,029 s on 32 vCPUs (Intel Xeon).", "PBEsol transmission in our DFT code (92 atoms): 802 s on 32 vCPUs (AMD EPYC 9755).", "LAK transmission in our DFT code (92 atoms): 661 s on 32 vCPUs (Intel Xeon)."]}